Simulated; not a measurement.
{"formula": "MgV2O2F6", "space_group": "P1", "property": "electric field gradients and quadrupole couplings", "method": {"name": "r²SCAN+U (U = 1 eV on V)", "program": "dft", "known_error": "In our tests on 74 crystals, none a known magnet or with a U, 83 quadrupole couplings lay typically 10% from the measured ones, but small ones can be far off, and in four salts with nearly degenerate d orbitals Fe's Mössbauer splittings were mostly 1.6 to 3 times too large."}, "notes": ["The gradients are for atoms at rest. Vzz is the tensor's principal value of largest size. A coupling is the size of eQVzz/h, for the isotope's tabulated quadrupole moment Q (Stone, IAEA, INDC(NDS)-0833, 2021). A site's number counts its element's sites in the structure's order.", "The gradients are those of the magnetic state, whose order, uneven filling of the orbitals or slight distortion can give a site a gradient or an asymmetry that the structure's symmetry forbids. Where it makes a site's atoms differ, the largest is given. An NQR line leaves out the hyperfine field of that order, which would split it.", "The remaining notes are on the crystal's structure and ground state.", "In our tests on five chlorides and bromides, the gap in r²SCAN with a U was up to 1.5 eV too narrow. We have tested no fluoride, whose gap may be several eV too narrow.", "r²SCAN+U can choose the wrong magnetic order, or give one to a crystal that really has none.", "A U can give moments to a compound with one d electron that really has none, as it does the metal SrVO₃, and VO₂, whose ions really pair."], "caution": "Some of these results are doubtful; see the notes after them.", "structure": {"cell": {"a": 5.209, "b": 5.329, "c": 5.935, "alpha": 64.81, "beta": 88.24, "gamma": 87.64}, "sites": [["Mg", "1a", 0, 0, 0], ["V", "1a", 0.3053, 0.0423, 0.4454], ["V", "1a", 0.7889, 0.498, 0.435], ["O", "1a", 0.5473, 0.2232, 0.4561], ["O", "1a", 1.043, 0.3281, 0.3895], ["F", "1a", -0.0245, 0.8328, 0.3881], ["F", "1a", 0.1847, 0.8766, 0.7798], ["F", "1a", 0.3009, 0.1269, 0.1005], ["F", "1a", 0.4818, 0.6966, 0.5032], ["F", "1a", 0.7285, 0.731, 0.0929], ["F", "1a", 0.8267, 0.3346, 0.7902]], "relaxed_in": "r²SCAN+U (U = 1 eV on V)", "starting_structure": "a calculated one from the Materials Project"}, "values": {"sites": {"Mg": {"Vzz_1e21_V_per_m2": -1.03, "asymmetry": 0.38, "isotope": "25Mg", "quadrupole_coupling_size_MHz": 4.95, "highest_NQR_line_MHz": 1.45}, "V1": {"Vzz_1e21_V_per_m2": 7.16, "asymmetry": 0.25, "Vzz_axis": "towards a neighbouring O", "isotope": "51V", "quadrupole_coupling_size_MHz": 9.0, "highest_NQR_line_MHz": 1.92}, "V2": {"Vzz_1e21_V_per_m2": -3.18, "asymmetry": 0.7, "Vzz_axis": "at 89° to its shortest bond (to O)", "isotope": "51V", "quadrupole_coupling_size_MHz": 4.0, "highest_NQR_line_MHz": 0.813}, "O1": {"Vzz_1e21_V_per_m2": 1.71, "asymmetry": 0.37, "isotope": "17O", "quadrupole_coupling_size_MHz": 1.06, "highest_NQR_line_MHz": 0.309}, "O2": {"Vzz_1e21_V_per_m2": 1.21, "asymmetry": 0.86, "isotope": "17O", "quadrupole_coupling_size_MHz": 0.751, "highest_NQR_line_MHz": 0.203}, "F1": {"Vzz_1e21_V_per_m2": 8.18, "asymmetry": 0.35}, "F2": {"Vzz_1e21_V_per_m2": 9.23, "asymmetry": 0.12}, "F3": {"Vzz_1e21_V_per_m2": 8.29, "asymmetry": 0.58}, "F4": {"Vzz_1e21_V_per_m2": 10.4, "asymmetry": 0.3}, "F5": {"Vzz_1e21_V_per_m2": 7.62, "asymmetry": 0.41}, "F6": {"Vzz_1e21_V_per_m2": 8.82, "asymmetry": 0.35}}}, "ground_state": {"method": "r²SCAN+U", "program": "dft", "energy_above_hull_meV_per_atom": 73, "magnetic_order": "ferromagnetic", "kind_of_order_is_decided_in_this_method": false}, "notes_on_the_results": {"notes": ["By Löwdin's projections, V1's d orbitals hold 3.09 electrons, and dxy + dx²−y² − (dxz + dyz)/2 − dz² is +0.39, with z along the axis of Vzz; V2's d orbitals hold 3.08 electrons, and dxy + dx²−y² − (dxz + dyz)/2 − dz² is −0.22, with z along the axis of Vzz. These counts move charge from anions to cations, so they compare only between sites with like neighbours, and to about 0.03 electron. A positive imbalance makes Vzz more positive, but uneven p orbitals, which aren't counted, often outweigh it.", "Where the asymmetry is near 1, Vzz's sign and axis say little.", "The remaining notes are on the crystal's structure and ground state.", "The crystal's relaxation moved far from the starting structure.", "Another structure of this formula, one from the Materials Project in space group P1 too but with its atoms arranged differently, lies 11 meV per atom below the crystal.", "The magnetic order is undecided, since the lowest states are too close to rank with confidence.", "The electrons with a U may settle in several states, and this is the lowest that a search found in this cell."]}, "run_times": {"this_property": ["r²SCAN+U single point with electric field gradients (11 atoms, 288 k-points, spin-polarised): 41 s on 16 vCPUs (AMD EPYC).", "r²SCAN+U single point (11 atoms, 288 k-points, spin-polarised): 45 s on 16 vCPUs (AMD EPYC).", "Together these used 23 vCPU-minutes."]}}